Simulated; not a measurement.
{"formula": "TiVAu", "space_group": "P4/nmm", "property": "magnetic ordering temperature, exchange couplings and magnons", "method": {"name": "r²SCAN linear response, with a classical Monte Carlo", "program": "The DFT code and UppASD 6.0.2"}, "notes": ["The spins are turned slightly, with all the electrons free to relax, and the energy is mapped on E = −Σ J e·e over pairs of unit vectors, so a positive J favours parallel spins.", "The model leaves out anisotropy, which can hold a collinear order against a small gain.", "The Curie–Weiss temperature is much rougher than an ordering temperature, and can have the wrong sign where couplings compete.", "A coupling's neighbours are the number of such pairs that an atom of its first site has, on average.", "The values leave out spin–orbit coupling.", "The remaining notes are on the crystal's structure and ground state.", "r²SCAN can give a metal moments that are too large, or that the real one lacks, and can choose the wrong order.", "r²SCAN's large moments on V made several metals' volumes over 5% too large in our tests."], "caution": "Some of these results are doubtful; see the notes after them.", "values": {"neel_temperature_K": null, "mean_field_temperature_K": null, "curie_weiss_temperature_K": -60, "model_keeps_the_order": false, "magnon_bandwidth_meV": null, "mean_spins_with_what_they_induce_μB": {"V": 1.86}, "chief_couplings": [{"pair": "V–V", "distance_Å": 2.66, "neighbours": 4, "spins": "opposed", "J_meV": 1.1}, {"pair": "V–V", "distance_Å": 3.31, "neighbours": 4, "spins": "parallel", "J_meV": -27.4}, {"pair": "V–V", "distance_Å": 4.69, "neighbours": 4, "spins": "parallel", "J_meV": 39.8}, {"pair": "V–V", "distance_Å": 5.39, "neighbours": 8, "spins": "opposed", "J_meV": -6.3}, {"pair": "V–V", "distance_Å": 6.63, "neighbours": 4, "spins": "parallel", "J_meV": -11.0}, {"pair": "V–V", "distance_Å": 7.14, "neighbours": 4, "spins": "opposed", "J_meV": 7.7}, {"pair": "V–V", "distance_Å": 8.54, "neighbours": 8, "spins": "opposed", "J_meV": -3.3}, {"pair": "V–V", "distance_Å": 9.37, "neighbours": 4, "spins": "parallel", "J_meV": 2.2}, {"pair": "V–V", "distance_Å": 11.52, "neighbours": 16, "spins": "parallel", "J_meV": 0.24}]}, "structure": {"origin_choice": 2, "cell": {"a": 3.314, "c": 8.826}, "sites": [["Ti", "2c", 0.25, 0.25, 0.2453], ["V", "2c", 0.25, 0.25, 0.9293], ["Au", "2c", 0.25, 0.25, 0.5967]], "relaxed_in": "r²SCAN", "starting_structure": "a calculated one from the Alexandria database"}, "ground_state": {"method": "r²SCAN", "program": "dft", "energy_above_hull_meV_per_atom": null, "magnetic_order": "antiferromagnetic"}, "notes_on_the_results": {"notes": ["In this calculation it is a metal.", "All of one atom's couplings add up to: V +53.6 meV. In such a sum each counts as positive where it favours this order. The model fades them out between 12 and 24 Å, and each sum is of the faded ones, though the chief couplings are given whole. In the model, parallel spins lie 35 meV per spin above this order, with the structure held.", "Cooled in UppASD, the model ends in a spiral or canted state, 91 meV per spin below this order. That gain is 77.2% of the cooled state's energy. In that state the V–V pairs at 3.31 Å that are parallel in this order have a mean cosine of −1.00, and the V–V pairs at 5.39 Å that are opposed in this order have a mean cosine of 0.00.", "In a classical Monte Carlo (UppASD) the cooled state orders at 508 K, against 909 K in mean field. Since that state isn't the collinear order that was calculated, neither of its temperatures is given as a value. Couplings from small turns may not hold so far from the calculated order, so they suggest only that turning some spins would lower it. In one direction its order has next to no stiffness, since its layers or chains are hardly coupled or since couplings cancel, and a lone layer or chain of such spins never quite orders. So the Monte Carlo's figure is only an estimate: the temperature at which the order spreads across the finite sample that was simulated, or across one of its layers. Whether and where the real crystal orders would depend on its anisotropy and on quantum fluctuations, which are left out.", "The response is on a k-mesh of 972 points, with a smearing of 0.1 eV.", "A metal's distant couplings converge slowly. In our test on 142 metals of up to 16 atoms, by the force theorem, a k-mesh 1.5 times as fine, with the couplings faded out by 36 Å, changed the mean-field temperature by a median 1%. It changed those stiffnesses and magnon speeds that we would give as values by a median 3%, and one in ten by over 14%, and it reversed the order's stability against small turns in 9 of the metals.", "The remaining notes are on the crystal's structure and ground state.", "The energy above the hull isn't given, since it didn't pass our checks."]}, "run_times": {"this_property": ["r²SCAN single point (6 atoms, 144 k-points, spin-polarised, light settings): 9 s on 4 vCPUs (AMD EPYC).", "r²SCAN single point with exchange couplings (6 atoms, 972 k-points, spin-polarised): 5.5 min on 16 vCPUs (Intel Xeon).", "UppASD, classical Heisenberg Monte Carlo temperature scan with the model's ground state (2 spins and 1,196 couplings per cell, supercells of some thousands of spins): 17 min on 4 vCPUs (AMD EPYC).", "Together these used 2.6 vCPU-hours."]}}